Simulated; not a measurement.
{"formula": "ZrNiGe", "space_group": "Pnma", "property": "Seebeck coefficient against doping and temperature", "of": {"carriers": "electrons"}, "method": {"name": "Boltzmann equation at a constant relaxation time, on HSE06's bands with spin–orbit coupling, as our own script fitted them to its levels and r²SCAN's", "program": "The DFT code and BoltzTraP2 26.3.1", "known_error": "In our tests on five undoped semimetals at 300 K, it had the wrong sign in two, and missed the measured coefficients by 8 to 79 μV/K, while it gave another, Fe₂VAl, a false gap of about 1 eV. In later tests with the DFT code on ScAs and WSi₂, whose bands overlap by over 1 eV, it had the right signs, and missed their small coefficients by up to 7 μV/K. Our only test on a doped crystal whose bands overlap by over 0.1 eV in r²SCAN was Cu₃SbSe₄, which is really a semiconductor, and there it missed measured coefficients by up to 370 μV/K."}, "notes": ["BoltzTraP2 interpolated the bands from 724 k-points that symmetry leaves distinct, and misses further points near the edges by about 4 meV.", "Each mass is that of one parabolic band with as many electrons and the same conductivity or Seebeck coefficient. Those are of the electrons alone, and count the undoped crystal's own among them.", "The values without an axis are for grains of all orientations side by side.", "While one sign of carrier conducts, the coefficient depends on how the relaxation time changes with energy, and not on its length. The second set of values has scattering in proportion to the density of states, which in doped crystals missed measurements by more, nearly always falling short, and sometimes had the wrong sign. Among undoped semimetals it had the measured sign in CoSi, NbP, NbAs, TaAs and ScAs, but on r²SCAN's bands not in Fe₂VAl.", "Doping only moves the Fermi level in the static crystal's bands, which is crude at 10²¹ per cm³. Phonon drag and polarons are left out, and whether the crystal can be so doped or so heated isn't calculated."], "caution": "Some of these results are doubtful; see the notes after them.", "structure": {"cell": {"a": 6.56, "b": 3.879, "c": 7.328}, "sites": [["Zr", "4c", 0.0165, 0.25, 0.1914], ["Ni", "4c", 0.1395, 0.25, 0.5625], ["Ge", "4c", 0.2676, 0.25, 0.8873]], "relaxed_in": "r²SCAN", "starting_structure": "a calculated one from the Materials Project"}, "values": {"net_doping_per_cm3": [1e+18, 1e+19, 1e+20, 1e+21], "seebeck_coefficient_microvolt_per_K": {"300 K": [-17, -17, -15, -48], "600 K": [-30, -30, -37, -72], "900 K": [-38, -38, -45, -83]}, "seebeck_coefficient_with_scattering_by_density_of_states_microvolt_per_K": {"300 K": [-10, -9, 2, 49], "600 K": [-9, -8, 0, 45], "900 K": [-10, -10, -6, 25]}, "seebeck_coefficient_by_axis_microvolt_per_K": {"a": {"300 K": [20, 20, 17, -52], "600 K": [21, 20, 13, -81], "900 K": [-3, -4, -11, -88]}, "b": {"300 K": [-19, -19, -18, -34], "600 K": [-20, -21, -27, -51], "900 K": [-12, -12, -19, -52]}, "c": {"300 K": [-36, -35, -26, -63], "600 K": [-75, -75, -76, -92], "900 K": [-97, -98, -102, -113]}}, "conductivity_over_relaxation_time_1e18_per_ohm_m_s": {"300 K": [31, 31, 33, 49], "600 K": [32, 32, 33, 50], "900 K": [37, 37, 38, 51]}, "conductivity_over_relaxation_time_by_axis_1e18_per_ohm_m_s": {"a": {"300 K": [17, 17, 16, 17], "600 K": [19, 19, 19, 21], "900 K": [23, 23, 22, 26]}, "b": {"300 K": [43, 43, 46, 69], "600 K": [46, 46, 47, 67], "900 K": [53, 53, 53, 65]}, "c": {"300 K": [32, 32, 36, 62], "600 K": [31, 32, 34, 63], "900 K": [36, 36, 38, 63]}}, "undoped_seebeck_coefficient_microvolt_per_K": {"300 K": -17, "600 K": -30, "900 K": -38}, "undoped_seebeck_coefficient_with_scattering_by_density_of_states_microvolt_per_K": {"300 K": -10, "600 K": -9, "900 K": -10}, "undoped_seebeck_coefficient_by_axis_microvolt_per_K": {"a": {"300 K": 20, "600 K": 21, "900 K": -3}, "b": {"300 K": -19, "600 K": -20, "900 K": -12}, "c": {"300 K": -36, "600 K": -75, "900 K": -97}}, "undoped_conductivity_over_relaxation_time_1e18_per_ohm_m_s": {"300 K": 31, "600 K": 32, "900 K": 37}, "undoped_conductivity_over_relaxation_time_by_axis_1e18_per_ohm_m_s": {"a": {"300 K": 17, "600 K": 19, "900 K": 23}, "b": {"300 K": 43, "600 K": 46, "900 K": 53}, "c": {"300 K": 32, "600 K": 31, "900 K": 36}}, "undoped_carriers_of_each_sign_per_cm3": {"300 K": 1.5e+20, "600 K": 2.2e+20, "900 K": 3.8e+20}, "fermi_level_above_the_conduction_band_bottom_eV": {"300 K": [0.13, 0.13, 0.15, 0.28], "600 K": [0.12, 0.12, 0.14, 0.25], "900 K": [0.11, 0.11, 0.12, 0.22]}, "conductivity_mass_in_electron_masses": {"300 K": [0.22, 0.22, 0.26, 0.61], "600 K": [0.34, 0.34, 0.37, 0.65], "900 K": [0.52, 0.52, 0.54, 0.73]}, "seebeck_mass_in_electron_masses": {"300 K": [0.53, 0.53, 0.51, 2.0], "600 K": [0.82, 0.83, 0.88, 1.7], "900 K": [1.3, 1.3, 1.3, 1.8]}, "highest_power_factor_over_relaxation_time_1e10_W_per_m_K2_s": {"300 K": 11, "600 K": 26, "900 K": 36}, "doping_at_that_power_factor_per_cm3": {"300 K": 1e+21, "600 K": 1e+21, "900 K": 1e+21}, "seebeck_coefficient_at_that_power_factor_microvolt_per_K": {"300 K": -48, "600 K": -72, "900 K": -83}, "overlap_of_these_bands_eV": 0.35}, "ground_state": {"method": "r²SCAN", "program": "dft", "energy_above_hull_meV_per_atom": 33, "magnetic_order": "none"}, "notes_on_the_results": {"notes": ["The bands are r²SCAN's, corrected by a fit to HSE06's own levels at 54 k-points. Near the edges the fit misses a point that is left out of it by about 15 meV, on average.", "The bands have an overlap of 0.35 eV, against an overlap of 0.33 eV in r²SCAN with spin–orbit coupling. A narrow gap or an overlap can change much with the method, and these results with it.", "Within 0.3 eV of their bottom, the conduction bands have minima at a point near k = (0, 0, 0.42) (2 valleys), at the zone-boundary point k = (0.5, 0, 0.5) (one valley, shared by 2 bands, 0.04 eV higher) and at a point near k = (0.1, 0.38, 0.37) (4 valleys, 0.26 eV higher). Here k is in the reciprocal axes of the conventional cell. Valleys with a barrier of under 15 meV between them count as one.", "If the real crystal has a gap, even HSE06 may leave it too narrow or closed, since the structure was relaxed without one, which can move the bonds that set it.", "The undoped crystal's own electrons and holes change the coefficient by 10 μV/K or more up to 10²⁰ per cm³ at 300 K, up to 10²¹ at 600 K and up to 10²¹ at 900 K, and the second set's often at heavier doping and lower temperature too. Those values hang on the overlap, and on giving electrons and holes the same relaxation time.", "The undoped values hang on the overlap, and the coefficient above all on the assumption that electrons and holes have the same relaxation time.", "The highest power factor is sought among the dopings of 10¹⁷ to 10²¹ per cm³ that give the coefficient the carriers' own sign, and leave the Fermi level within 0.5 eV of the overlap. At 300, 600 and 900 K it is still rising at one of those limits. At 300, 600 and 900 K its coefficient is under 100 μV/K in size, so the carriers' own conduction of heat would leave a poor thermoelectric.", "The remaining notes are on the crystal's structure and ground state.", "The crystal lies 33 meV per atom above another structure of this formula, one built by analogy with a form of ZrNiSn, in space group F-43m."]}, "run_times": {"this_property": ["r²SCAN+SOC single point with band energies, 15 runs (12 atoms, 300 k-points): from 25 s (bands at 7 k-points) to 60 s (bands at 83 k-points) on 16 vCPUs (AMD EPYC), summing to 11 min.", "Gaussian-process model of a hybrid's correction to the bands, 4 runs: 4 to 5 s each on 4 vCPUs (Intel Xeon), summing to 18 s.", "HSE06+SOC single point with band energies, 7 runs (12 atoms, 45 k-points, bands at 6 k-points, light settings): 4.2 to 6.4 min each on 32 vCPUs (AMD EPYC), summing to 40 min.", "BoltzTraP2, band interpolation and Boltzmann transport (12 atoms, 12 bands, 724 irreducible k-points): 33 s on 4 vCPUs (Intel Xeon).", "BoltzTraP2, band interpolation and search for valleys (12 atoms, 12 bands, 724 irreducible k-points): 19 s on 4 vCPUs (Intel Xeon).", "Together these used 24 vCPU-hours."]}}